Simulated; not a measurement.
{"formula": "Ag3In2Sn2", "space_group": "C2/m", "property": "relaxed structure and formation energy", "method": {"name": "r²SCAN", "program": "dft", "known_error": "On alloys and other crystals with few anions or none in our tests, it missed measured formation enthalpies by 0.05 eV per atom and volumes by 1.5% on average. Its competing phases and elements may have used any of our builds. Put on one zero, their energies agreed within 0.13 meV per atom in nine of ten, but about one magnetic run in fifty ended in another state."}, "notes": ["A learned potential took the relaxation's first steps, and DFT finished it. No distortion of lower symmetry was looked for, except any that an order of spins or orbitals brings, so the crystal may be unstable against one.", "The values with spin–orbit coupling rest on a further run, with no atom moved. All the others leave it out.", "The hull is built from a list of measured and predicted phases of these elements, in the same method. Most of those were relaxed by a learned potential and then loosely by DFT, which in a few left the potential's cell as it was.", "In our tests the cohesive energies of 22 transition metals missed by 0.4 eV per atom on average, and a compound carries its elements' errors in proportion.", "The states at the Fermi level are averaged over about 0.1 eV.", "A label such as Ag1 counts that element's sites, in the structure's order.", "The formation energy is relative to fcc Ag, tetragonal In and grey Sn.", "Our list of phases has no other structure of this formula, so none was compared.", "r²SCAN puts grey tin, the reference for Sn, about 0.1 eV per atom too far below white tin, the metal (against the real difference in Mehl et al., arXiv:2010.07168). So a metal's formation energy can be about 0.1 eV too high for each Sn atom, as our fit to measured intermetallics also finds, with a wide scatter. That changes its energy above the hull only where elemental Sn is a competing phase."], "values": {"formation_energy_eV_per_atom": 0.065, "energy_above_hull_meV_per_atom": 107, "cohesive_energy_eV_per_atom": 2.78, "band_gap_eV": 0.0, "states_at_fermi_level_per_eV_per_atom": 0.32, "unenhanced_sommerfeld_coefficient_mJ_per_K2_per_mol_of_atoms": 0.76, "density_g_per_cm3": 8.08, "volume_Å3_per_atom": 23.21, "magnetic_order": "none", "formation_energy_with_spin_orbit_eV_per_atom": 0.066, "band_gap_with_spin_orbit_eV": 0.0, "states_at_fermi_level_with_spin_orbit_per_eV_per_atom": 0.32, "dimensions_of_bonding": 3, "is_polar": false, "nearest_neighbours_Å": {"Ag–In": 2.86, "Ag–Sn": 2.92}, "neighbours": {"Ag1": "4 In (2 at 2.89 and 2 at 3.12 Å), 4 Sn at 2.92 Å and 2 Ag at 3.51 Å", "Ag2": "3 In (1 at 2.86 and 2 at 2.90 Å), 3 Ag (2 at 2.92 and 1 at 3.51 Å) and 4 Sn (1 at 2.94, 1 at 3.01 and 2 at 3.16 Å)", "In": "5 Ag at 2.86 to 3.12 Å, 1 In at 2.96 Å and 3 Sn (2 at 3.21 and 1 at 3.43 Å)", "Sn": "6 Ag at 2.92 to 3.16 Å, 3 In (2 at 3.21 and 1 at 3.43 Å) and 1 Sn at 3.35 Å"}, "lowest_mixture_of_other_formulas": [{"formula": "Ag3In", "space_group": "Pmmn", "share_of_atoms": 0.457, "formation_energy_eV_per_atom": -0.054, "structure_is_by_analogy": true}, {"formula": "Sn", "share_of_atoms": 0.286}, {"formula": "AgIn2", "space_group": "Fm-3m", "share_of_atoms": 0.257, "formation_energy_eV_per_atom": -0.066, "structure_is_by_analogy": true}], "energy_above_that_mixture_meV_per_atom": 107}, "structure": {"cell": {"a": 13.757, "b": 4.784, "c": 5.229, "beta": 109.19}, "sites": [["Ag", "2a", 0, 0, 0], ["Ag", "4i", 0.2649, 0, 0.3566], ["In", "4i", 0.1135, 0, 0.6239], ["Sn", "4i", 0.3738, 0, 0.9582]], "relaxed_in": "r²SCAN", "before_relaxation": {"source": "a calculated one from the Alexandria database", "space_group": "C2/m", "cell": {"a": 13.894, "b": 4.884, "c": 5.267, "beta": 111.46}, "sites": [["Ag", "2a", 0, 0, 0], ["Ag", "4i", 0.2596, 0, 0.3435], ["In", "4i", 0.1162, 0, 0.6282], ["Sn", "4i", 0.375, 0, 0.9629]]}}, "notes_on_the_results": {"notes": ["The AgIn₂ in the mixture lies 19 meV per atom below a measured form, which is in space group I4/mcm (COD 1509415).", "No lower state came from starting with parallel spins."]}, "run_times": {"relaxation_and_ground_state": ["The learned potential PET-MAD, first guess at the structure, which DFT may not use (7 atoms): 10 s on 4 vCPUs (AMD EPYC).", "r²SCAN single point, 4 runs (7 atoms): from 6 s (200 k-points, light settings) to 12 s (200 k-points, spin-polarised, light settings) on 4 vCPUs (AMD EPYC), summing to 37 s.", "r²SCAN single point (7 atoms, 576 k-points): 8 s on 16 vCPUs (AMD EPYC).", "r²SCAN relaxation, 2 runs (7 atoms): 14 s (243 k-points, 9 steps) and 21 s (576 k-points, 6 steps) on 16 vCPUs.", "r²SCAN single point with band energies (7 atoms, 288 k-points, bands at 414 k-points): 10 s on 16 vCPUs (AMD EPYC).", "r²SCAN single point with density of states (7 atoms, 120 k-points, 960-point k-mesh for the density of states): 16 s on 16 vCPUs (Intel Xeon).", "r²SCAN+SOC single point with density of states (7 atoms, 120 k-points, 960-point k-mesh for the density of states): 21 s on 16 vCPUs (AMD EPYC).", "Together these used 27 vCPU-minutes."]}}